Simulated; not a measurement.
{"formula": "K2LiAlH6", "space_group": "R-3m", "property": "effective masses", "method": {"name": "r²SCAN without spin–orbit coupling or phonons, as the bare bands' conductivity masses, averaged over each edge's carriers at 300 K", "program": "The DFT code and BoltzTraP2 26.3.1", "known_error": "In our tests against HSE06 with spin–orbit coupling, r²SCAN's mean masses were 8% off for the electrons of 12 semiconductors and 13% off for the holes of nine, which were mostly too light."}, "notes": ["A carrier's mass is the harmonic mean over directions.", "The distance to the next band is the least at one k-point, among the states within 0.1 eV of the edge.", "Coordinates of k are in the reciprocal axes of the conventional cell.", "The remaining notes are on the crystal's structure and ground state.", "The gap in r²SCAN is typically 20 to 30% too narrow, by our tests."], "structure": {"cell": {"a": 5.564, "c": 27.142}, "sites": [["K", "6c", 0, 0, 0.127], ["K", "6c", 0, 0, 0.2863], ["Li", "6c", 0, 0, 0.4075], ["Al", "3a", 0, 0, 0], ["Al", "3b", 0, 0, 0.5], ["H", "18h", 0.1445, 0.8555, 0.4608], ["H", "18h", 0.1512, 0.8488, 0.0372]], "relaxed_in": "r²SCAN", "starting_structure": "a calculated one from the Materials Project"}, "values": {"electron_mass_mₑ": 0.46, "electron_masses_by_direction_mₑ": {"in the ab plane": 0.41, "along c": 0.61}, "electron_density_of_states_mass_mₑ": 0.46, "effective_density_of_conduction_states_at_300_K_per_cm3": 7.8e+18, "conduction_bottom_at": "Γ", "distance_to_the_next_conduction_band_eV": 0.96, "hole_mass_mₑ": 0.81, "hole_masses_by_direction_mₑ": {"in the ab plane": 0.88, "along c": 0.7}, "hole_density_of_states_mass_mₑ": 1.9, "effective_density_of_valence_states_at_300_K_per_cm3": 6.6e+19, "valence_top_at": "zone-boundary point k = (0, 0.5, 1)", "distance_to_the_next_valence_band_eV": 0.89}, "ground_state": {"method": "r²SCAN", "program": "dft", "energy_above_hull_meV_per_atom": 0, "magnetic_order": "none"}, "run_times": {"this_property": ["r²SCAN single point with band energies, 2 runs (20 atoms, 32 k-points): 6 s (bands at 8 k-points) and 9 s (bands at 35 k-points) on 4 vCPUs (AMD EPYC).", "r²SCAN single point with band energies, 4 runs (20 atoms, 32 k-points): from 9 s (bands at 214 k-points) to 14 s (bands at 320 k-points) on 16 vCPUs (AMD EPYC), summing to 44 s.", "BoltzTraP2, band interpolation and Boltzmann transport (20 atoms, 3 bands, 471 irreducible k-points): 13 s on 4 vCPUs (AMD EPYC).", "Together these used 14 vCPU-minutes."]}}